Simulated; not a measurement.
{"formula": "Rh4Pt5", "space_group": "I4/mmm", "property": "magnetic moments under pressure", "method": {"name": "r²SCAN, from cells of slightly less and more volume with the shape and atoms relaxed, at 0 K", "program": "dft", "known_error": "In our tests of r²SCAN on three strongly magnetic metals, the net moment's fall with pressure was within 12% of the measured one in two of them, but three times too small in YFe₂, and in 29 crystals whose d ln m/d ln V was 1 or more, another meta-GGA found no magnetic order in half, and typically differed by a factor of two in the rest."}, "notes": ["The values leave out spin–orbit coupling.", "The remaining notes are on the crystal's structure and ground state.", "The magnetic orders were compared without spin–orbit coupling, which is strong on Rh, and can change which is lowest.", "r²SCAN can give a metal moments that are too large, or that the real one lacks, and can choose the wrong order."], "values": {"log_moment_slope_with_log_volume": 9.58, "hydrostatic_bulk_modulus_GPa": 236}, "structure": {"cell": {"a": 8.247, "c": 3.889}, "sites": [["Rh", "8h", 0.3336, 0.3336, 0], ["Pt", "2a", 0, 0, 0], ["Pt", "8i", 0.3299, 0, 0]], "relaxed_in": "r²SCAN", "starting_structure": "a calculated one from the Alexandria database"}, "ground_state": {"method": "r²SCAN", "program": "dft", "energy_above_hull_meV_per_atom": 5, "magnetic_order": "ferromagnetic"}, "notes_on_the_results": {"notes": ["With 2% less and more volume (steps of 0.02 in ln V), and the shape and atoms relaxed, in the same magnetic order, the pressure changes by +4.90 and −4.52 GPa, which is a bulk modulus of 236 GPa. Each 1% of volume changes a by 0.33% and c by 0.34%.", "The integral of the spin density's size, which is 0.59 μB per atom, changes by −22.85% when squeezed and by +15.49% when stretched, so d ln m/d ln V is 9.58. The net moment changes by −1.099 and +0.741 μB per formula unit."]}, "run_times": {"this_property": ["r²SCAN relaxation in a fixed cell, 9 runs (9 atoms, 648 k-points, spin-polarised): from 8 s (1 step) to 36 s (4 steps) on 16 vCPUs, summing to 3.2 min."]}}